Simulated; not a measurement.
{"film": "amorphous In–Ga–Zn oxide (In:Ga:Zn = 3:1:1)", "defect": "an oxygen vacancy", "method": "Plane-wave PAW DFT in VASP 6.6.1, with the potentials In_d, Ga_d_GW, Zn, O and H, at 450 eV, in a periodic amorphous cell of about 72 metal atoms, made self-consistent at the one k-point (¼, ¼, ¼). Each run begins with a rough one in PBEsol, which in a charged cell gives a BRMIX warning, as it starts from neutral atoms. Every run is a single point at a structure that r²SCAN relaxed in our DFT code, in a cell that a learned potential had quenched. A defect's structure is a minimum from a search about one site. It needn't be the lowest there, nor its charge the stable one. The cell has one defect for about 100 O, and a uniform background cancels any charge. Its O are matched to the perfect film's by the least movement, which also names any vacant site, and a distance from the defect is from the nearest of that site and its H. The O K edge is the absorption of X-rays by one O's 1s electron, in the dipole approximation, as the mean of three polarisations. The cell is made self-consistent, without spin, with a whole 1s electron or half of one taken from that O and from the cell, in the meta-GGA r²SCAN or LAK. With that density held, the empty levels are found at four special k-points. A line's energy is its level, plus the cost in total energy of the whole hole in the same functional, plus one constant for each method, which puts crystalline ZnO's highest peak at 537.6 eV, the median of seven published spectra, which span 1.1 eV. Lines are Gaussians, 1 eV wide at half height, and there are no vibrations or excitations of a second electron. Everything is for 528 to 548 eV. The edge is where the cross-section first reaches 0.25 Mb, the mean energy is weighted by it, and a peak is a maximum that stands out by 3% of the highest. An initial-state shift is the depth of r²SCAN's 1s level with no hole, less the mean in the perfect cell. For that, the levels of the half of the atoms that lie furthest from the defect are aligned with the perfect cell's. The O is the hydroxyl's, or at a vacancy the one within 4 Å whose level the vacancy changes most, up or down. It's compared with the O at the same site of the perfect film. A film's spectrum would be the mean over all its O. In, Ga and Zn count as bonded to O within 2.65, 2.35 and 2.5 Å, and to H within 2.45, 2.2 and 2.25, and H to O within 1.3.", "film's_making": "The film is modelled by 8 cubic, periodic and stoichiometric cells of 168 atoms, with no surface and no hydrogen of their own. A learned potential cooled each from a melt, at 10 K/ps from 1,900 to 700 K, at no pressure. r²SCAN relaxed the cells to zero pressure, though a cube keeps a shear stress of about 1 GPa, and aged them: it put a vacancy (neutral, and +2) or a proton at each O, or a hydride beside each metal atom, relaxed, undid that and relaxed again, and kept any form that was over 0.04 eV lower with no O–O or metal–metal bond. A wider search can still find lower ones. A sputtered or ALD film isn't made so, and its structure may differ.", "known_errors": "At three sites in r²SCAN with a whole hole, a 3×3×3 mesh in place of the four k-points changed the cross-section by 1% on average, and moved the edge and peaks by at most 0.1 eV, though a faint peak can come or go. No larger cell was tried, and no second code has repeated a spectrum.", "lab_check": "Six measured peaks of crystalline β-Ga₂O₃, In₂O₃ and Mg(OH)₂ were compared with our nearest ones. On the scale that we had fixed beforehand, from the highest peaks of ZnO and MgO, r²SCAN's with a whole hole were 1.0 eV off on average, or 30% of the peaks' spacing, which misses our bar of 15%. That matched different peaks of MgO, so after seeing the spectra we set the scale here on ZnO alone. On it the miss is 0.5 eV (15%) with a whole hole in either functional, which is no fresh test. Half a hole does as well on the oxides, but gives no separate first peak in the hydroxide. The heights weren't checked, and we found no measured spectrum of a film like these or of a defect.", "series": "O K edges: oxygen vacancies in amorphous In–Ga–Zn oxide (In:Ga:Zn = 3:1:1)", "cell": {"name": "cell 8, site 123", "atoms_with_no_defect": "In42 Ga14 Zn14 O98", "side_Å": 12.97, "film's_density_g/cm³": 6.27}, "charge": "0", "metals_about_the_vacant_site_in_the_perfect_film": "In4", "atoms_within_4_Å_of_the_defect_or_described_below,_by_their_numbers_in_this_cell,_xyz_in_Å": "the vacant site: 0.00 0.00 0.00; In 11: -1.40 1.04 -0.37; In 25: 1.42 1.26 -0.01; O 83: -1.92 -0.62 1.08; In 32: -0.30 -1.91 1.28; In 13: 0.19 -0.92 -2.63; O 136: 1.82 0.30 -2.31; O 124: -1.76 -1.61 -1.79; O 93: 3.01 0.01 0.16; O 122: 1.22 2.04 2.10; O 133: 0.61 -2.72 -1.75; O 78: -1.93 2.47 1.17; O 129: 1.51 -2.90 1.30; O 127: -1.27 2.70 -1.96; O 80: 2.13 -0.60 2.88; O 128: -3.23 0.94 -1.38; Zn 63: -0.59 2.71 2.61; O 86: 2.27 2.93 -0.95; O 163: -1.11 -3.66 0.45", "about_this_form": ["This form is a minimum in r²SCAN, but not in HSE06. Relaxing it in HSE06 in our DFT code led to another structure, with a move of 0.7 Å and a formation energy about 0.1 eV lower. All values here, HSE06's included, are at r²SCAN's structure.", "The film doesn't go back once this defect is undone, so its changes include a lasting rearrangement."], "O": "atom 83", "is": "the most changed O within 4 Å", "neighbours_(and_how_many_O_each_metal_has)": "In at 2.08 Å (4 O), In at 2.26 Å (4 O), In at 2.26 Å (6 O)", "from_the_defect_Å": 2.29, "in_the_perfect_film": "In at 2.10 Å (5 O), In at 2.12 Å (5 O), In at 2.16 Å (6 O)", "moved_from_there_Å": 0.98, "initial-state_shift_in_r²SCAN_eV": -0.13, "of_which_the_change_from_the_perfect_film_eV": 0.62, "absorption_in_the_perfect_film": {"cross-section_in_Mb_at_every_0.5_eV_from_528_eV": {"r²SCAN, whole hole": "0.00 0.00 0.00 0.02 0.07 0.18 0.32 0.45 0.63 0.84 0.82 0.60 0.43 0.41 0.52 0.63 0.75 0.81 0.74 0.65 0.63 0.66 0.62 0.66 0.69 0.55 0.43 0.42 0.44 0.47 0.46 0.43 0.39 0.37 0.36 0.34 0.33 0.32 0.31 0.30 0.29", "r²SCAN, half a hole": "0.00 0.00 0.02 0.06 0.14 0.25 0.36 0.48 0.67 0.85 0.89 0.70 0.50 0.48 0.58 0.73 0.84 0.85 0.82 0.78 0.75 0.70 0.73 0.91 0.93 0.73 0.59 0.56 0.56 0.53 0.52 0.51 0.47 0.44 0.42 0.40 0.39 0.38 0.36 0.34 0.34", "LAK, whole hole": "0.00 0.00 0.01 0.02 0.08 0.18 0.32 0.45 0.65 0.84 0.78 0.57 0.42 0.42 0.53 0.64 0.76 0.78 0.69 0.60 0.59 0.63 0.60 0.61 0.65 0.54 0.44 0.43 0.45 0.47 0.46 0.42 0.39 0.37 0.34 0.33 0.32 0.31 0.31 0.29 0.29"}, "peaks_in_eV_(and_Mb)": {"r²SCAN, whole hole": "532.7 (0.87), 536.4 (0.81), 538.4 (0.66), 539.8 (0.70), 542.6 (0.47)", "r²SCAN, half a hole": "532.8 (0.90), 536.3 (0.85), 539.8 (0.96)", "LAK, whole hole": "532.6 (0.85), 536.3 (0.79), 538.5 (0.63), 539.9 (0.66), 542.6 (0.47)"}, "edge_eV": {"r²SCAN, whole hole": 530.76, "r²SCAN, half a hole": 530.5, "LAK, whole hole": 530.75}, "mean_energy_eV": {"r²SCAN, whole hole": 538.31, "r²SCAN, half a hole": 538.43, "LAK, whole hole": 538.29}}, "absorption_with_the_defect": {"cross-section_in_Mb_at_every_0.5_eV_from_528_eV": {"r²SCAN, whole hole": "0.00 0.00 0.01 0.09 0.39 0.59 0.49 0.50 0.64 0.77 0.69 0.54 0.54 0.60 0.58 0.57 0.53 0.48 0.50 0.52 0.55 0.63 0.65 0.61 0.56 0.50 0.44 0.41 0.38 0.38 0.37 0.33 0.31 0.32 0.33 0.34 0.38 0.40 0.40 0.40 0.41", "r²SCAN, half a hole": "0.00 0.00 0.03 0.19 0.54 0.74 0.66 0.55 0.66 0.91 0.86 0.72 0.72 0.71 0.70 0.65 0.56 0.57 0.59 0.61 0.69 0.75 0.78 0.76 0.70 0.61 0.54 0.47 0.46 0.46 0.42 0.37 0.37 0.38 0.38 0.40 0.43 0.43 0.43 0.44 0.45", "LAK, whole hole": "0.00 0.00 0.01 0.14 0.46 0.53 0.44 0.49 0.65 0.75 0.65 0.54 0.57 0.60 0.57 0.55 0.51 0.46 0.47 0.49 0.53 0.60 0.62 0.59 0.54 0.49 0.43 0.41 0.38 0.37 0.36 0.33 0.31 0.32 0.33 0.35 0.38 0.40 0.39 0.39 0.40"}, "peaks_in_eV_(and_Mb)": {"r²SCAN, whole hole": "530.5 (0.59), 532.6 (0.78), 534.5 (0.60), 538.9 (0.66)", "r²SCAN, half a hole": "530.5 (0.74), 532.6 (0.93), 539.0 (0.78)", "LAK, whole hole": "530.3 (0.55), 532.5 (0.75), 534.4 (0.61), 538.9 (0.62)"}, "edge_eV": {"r²SCAN, whole hole": 529.81, "r²SCAN, half a hole": 529.6, "LAK, whole hole": 529.68}, "mean_energy_eV": {"r²SCAN, whole hole": 537.99, "r²SCAN, half a hole": 537.81, "LAK, whole hole": 537.97}}, "change_from_the_perfect_film_eV": {"edge": {"r²SCAN, whole hole": -0.95, "r²SCAN, half a hole": -0.9, "LAK, whole hole": -1.07}, "mean energy": {"r²SCAN, whole hole": -0.33, "r²SCAN, half a hole": -0.62, "LAK, whole hole": -0.32}}, "run_times": ["r²SCAN ground state, with core levels and field gradients, in VASP, 2 runs (167 to 168 atoms): 690 to 718 s each on 16 vCPUs (AMD EPYC).", "r²SCAN single point with a core hole, and its absorption at that density, in VASP, 2 runs (167 to 168 atoms): 2,134 to 2,241 s each on 16 vCPUs (AMD EPYC).", "r²SCAN single point with half a core hole, and its absorption at that density, in VASP, 2 runs (167 to 168 atoms): 1,521 to 2,407 s each on 16 vCPUs (AMD EPYC).", "LAK single point with a core hole, and its absorption at that density, in VASP, 2 runs (167 to 168 atoms): 2,295 to 2,969 s each on 16 vCPUs (AMD EPYC, Intel Xeon).", "LAK ground state, with core levels and field gradients, in VASP, 2 runs (167 to 168 atoms): 721 to 806 s each on 16 vCPUs (AMD EPYC, Intel Xeon)."]}